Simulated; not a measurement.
{"formula": "La2PdZn", "space_group": "P2_1/m", "property": "relaxed structure and formation energy", "method": {"name": "r²SCAN", "program": "dft", "known_error": "On alloys and other crystals with few anions or none in our tests, it missed measured formation enthalpies by 0.05 eV per atom and volumes by 1.5% on average. Its competing phases and elements may have used any of our builds. Put on one zero, their energies agreed within 0.13 meV per atom in nine of ten, but about one magnetic run in fifty ended in another state."}, "notes": ["The hull is built from a list of measured and predicted phases of these elements, in the same method. Most of those were relaxed by a learned potential and then loosely by DFT, which in a few left the potential's cell as it was.", "In our tests the cohesive energies of 22 transition metals missed by 0.4 eV per atom on average, and a compound carries its elements' errors in proportion.", "The states at the Fermi level are averaged over about 0.1 eV.", "A label such as La1 counts that element's sites, in the structure's order.", "The formation energy is relative to double hcp La, fcc Pd (ferromagnetic in r²SCAN, unlike the real metal; the moments lower that metal by about 10 meV per Pd atom) and hcp Zn."], "caution": "Some of these results are doubtful; see the notes after them.", "structure": {"cell": {"a": 6.096, "b": 4.718, "c": 8.002, "beta": 112.09}, "sites": [["La", "2e", 0.1843, 0.25, 0.4229], ["La", "2e", 0.7152, 0.25, 0.9295], ["Pd", "2e", 0.1726, 0.25, 0.7877], ["Zn", "2e", 0.6272, 0.25, 0.2886]], "relaxed_in": "r²SCAN", "before_relaxation": {"source": "a calculated one from the Alexandria database", "space_group": "P2_1/m", "cell": {"a": 6.144, "b": 4.695, "c": 8.022, "beta": 112.38}, "sites": [["La", "2e", 0.1874, 0.25, 0.42], ["La", "2e", 0.7146, 0.25, 0.9289], ["Pd", "2e", 0.1641, 0.25, 0.7884], ["Zn", "2e", 0.6309, 0.25, 0.2905]]}}, "values": {"formation_energy_eV_per_atom": -0.558, "energy_above_hull_meV_per_atom": 29, "cohesive_energy_eV_per_atom": 3.92, "band_gap_eV": 0.0, "states_at_fermi_level_per_eV_per_atom": 0.81, "unenhanced_sommerfeld_coefficient_mJ_per_K2_per_mol_of_atoms": 1.92, "density_g_per_cm3": 7.0, "volume_Å3_per_atom": 26.66, "magnetic_order": "none", "dimensions_of_bonding": 3, "is_polar": false, "nearest_neighbours_Å": {"Pd–Zn": 2.83, "La–Pd": 2.95}, "neighbours": {"La1": "3 Pd (1 at 2.95 and 2 at 3.22 Å), 4 Zn (1 at 3.15, 2 at 3.20 and 1 at 3.26 Å) and 5 La (2 at 3.77, 2 at 3.90 and 1 at 3.91 Å)", "La2": "4 Pd (1 at 3.07, 2 at 3.16 and 1 at 3.38 Å), 3 Zn (1 at 3.11 and 2 at 3.20 Å) and 7 La (2 at 3.90, 1 at 3.91 and 4 at 3.99 Å)", "Pd": "2 Zn at 2.83 Å and 7 La at 2.95 to 3.38 Å", "Zn": "2 Pd at 2.83 Å (113° apart) and 7 La at 3.11 to 3.26 Å"}, "lowest_mixture_of_other_formulas": [{"formula": "LaPd", "space_group": "Cmcm", "share_of_atoms": 0.5, "formation_energy_eV_per_atom": -0.844, "structure_is_from": "the Materials Project"}, {"formula": "LaZn", "space_group": "Pm-3m", "share_of_atoms": 0.5, "formation_energy_eV_per_atom": -0.329, "structure_is_from": "the Materials Project"}], "energy_above_that_mixture_meV_per_atom": 29}, "notes_on_the_results": {"notes": ["DFT reaches this structure both by itself and after a learned potential has taken the relaxation's first steps. No distortion of lower symmetry was looked for, except any that an order of spins or orbitals brings, so the crystal may be unstable against one.", "Learned potentials relaxed some other structures of this formula and put them higher, and DFT didn't calculate them, so one may still be lower.", "No lower state came from starting with parallel or opposed spins."]}, "run_times": {"relaxation_and_ground_state": ["The learned potential PET-MAD, first guess at the structure, which DFT may not use (8 atoms): 14 s on 4 vCPUs (AMD EPYC).", "r²SCAN single point, 10 runs (8 atoms): from 12 s (160 k-points, light settings) to 52 s (160 k-points, spin-polarised, light settings) on 4 vCPUs (AMD EPYC), summing to 5.4 min.", "r²SCAN single point, 3 runs: from 14 s (8 atoms, 420 k-points) to 31 s (16 atoms, 80 k-points, spin-polarised, light settings) on 16 vCPUs (AMD EPYC), summing to 68 s.", "r²SCAN relaxation, 2 runs (8 atoms, 200 k-points): 15 s (5 steps) and 26 s (9 steps) on 16 vCPUs (AMD EPYC).", "r²SCAN relaxation (8 atoms, 72 k-points, 3 steps): 15 s on 4 vCPUs (AMD EPYC).", "r²SCAN single point with band energies (8 atoms, 210 k-points, bands at 311 k-points): 31 s on 16 vCPUs (AMD EPYC).", "Together these used 61 vCPU-minutes."]}}